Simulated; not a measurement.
{"formula": "Ba2N2Te", "space_group": "C2/m", "property": "magnetic ordering temperature, exchange couplings and magnons", "method": {"name": "r²SCAN linear response, with a classical Monte Carlo", "program": "The DFT code and UppASD 6.0.2", "known_error": "Our tests had too few crystals with such spins to give its error."}, "notes": ["The spins are turned slightly, with all the electrons free to relax, and the energy is mapped on E = −Σ J e·e over pairs of unit vectors, so a positive J favours parallel spins.", "The response is on a k-mesh of 96 points, with 112 empty bands and a smearing of 0.05 eV.", "The Curie–Weiss temperature is much rougher than an ordering temperature, and can have the wrong sign where couplings compete.", "With the same couplings, quantum spins S would have mean-field and Curie–Weiss temperatures (S + 1)/S times as large as these classical ones.", "The values leave out spin–orbit coupling.", "The remaining notes are on the crystal's structure and ground state.", "r²SCAN+rVV10 can choose the wrong magnetic order, or give one to a crystal that really has none."], "caution": "Some of these results are doubtful; see the notes after them.", "structure": {"cell": {"a": 8.045, "b": 4.528, "c": 8.226, "beta": 112.98}, "sites": [["Ba", "4i", 0.2207, 0, 0.7149], ["N", "4i", 0.4464, 0, 0.537], ["Te", "2a", 0, 0, 0]], "relaxed_in": "r²SCAN+rVV10", "starting_structure": "a calculated one from the Alexandria database"}, "values": {"neel_temperature_K": null}, "ground_state": {"method": "r²SCAN+rVV10", "program": "dft", "energy_above_hull_meV_per_atom": 60, "magnetic_order": "antiferromagnetic"}, "notes_on_the_results": {"notes": ["None of the figures below is given as a value, since its spins lie on molecules or small clusters, whose atoms turn together, and the model takes each atom for a spin of its own.", "In this calculation it is an insulator. Its spins are N 0.66 μB, with what they induce around them.", "The chief couplings in meV, each with the first atom's number of such neighbours and how their spins lie: N–N +181.2 (1 at 1.24 Å, parallel), −7.4 (2 at 3.74 Å, opposed), −1.6 (2 at 4.53 Å, parallel), −8.9 (4 at 4.62 Å, opposed), −2.1 (2 at 4.69 Å, parallel), −10.0 (2 at 5.63 Å, opposed), −0.03 (4 at 7.95 Å, parallel).", "All of one atom's couplings add up to: N +251 meV. In such a sum each counts as positive where it favours this order. The model fades them out between 7 and 14 Å, and each sum is of the faded ones, though the chief couplings are given whole. In the model, parallel spins lie 70 meV per spin above this order, with the structure held.", "In the model this order is stable against every small turn, so no spiral, canting or other order lies lower.", "In a classical Monte Carlo (UppASD) it orders at 242 K, against 972 K in mean field. In one direction its order has next to no stiffness, since its layers or chains are hardly coupled or since couplings cancel, and a lone layer or chain of such spins never quite orders. So the Monte Carlo's figure is only an estimate: the temperature at which the order spreads across the finite sample that was simulated, or across one of its layers. Whether and where the real crystal orders would depend on its anisotropy and on quantum fluctuations, which are left out. The Curie–Weiss temperature is +429 K for these classical spins.", "Magnons, by UppASD's linear spin-wave theory without anisotropy: their band is 1310 meV wide, and long waves travel at 150 km/s in the fastest direction and 11 in the slowest. The highest magnons lie above this calculation's gap of about 0.55 eV, though the theory assumes that they lie far below the electrons' own excitations. So their bandwidth may be far too high.", "The remaining notes are on the crystal's structure and ground state.", "In r²SCAN+rVV10, a gap as narrow as this crystal's is often half the real one, or less."]}, "run_times": {"this_property": ["r²SCAN single point (10 atoms, 60 k-points, spin-polarised, light settings): 16 s on 4 vCPUs (Intel Xeon).", "r²SCAN single point with exchange couplings (10 atoms, 96 k-points, spin-polarised): 9.8 min on 16 vCPUs (Intel Xeon).", "UppASD, classical Heisenberg Monte Carlo temperature scan with the model's ground state and spin waves (4 spins and 344 couplings per cell, supercells of some thousands of spins): 31 s on 16 vCPUs (AMD EPYC).", "Together these used 2.8 vCPU-hours."]}}